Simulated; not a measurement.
{"series": "Si on the Hf site of amorphous Hf₀.₅Zr₀.₅O₂ in a stack of Hf₀.₅Zr₀.₅O₂/SiO₂ on Si(001), by its depth at interface 2, the first interface of SiO₂ with Hf₀.₅Zr₀.₅O₂", "what_changes": "its depth, and with it the local bonds and strain, and the potential of any built-in field, which in a glass is an accident of this small cell", "about": "These values are gathered from the members' own records, and the series may have further members that aren't given here. A pair of members is compared in the methods that have both. The methods disagree on it if two put it in opposite orders, each by more than any stated margin, and it's otherwise too close to tell if one is within that margin. Signs are counted likewise. A percentage is null where the mean size is within the margin. Agreement between methods doesn't show that they're right.", "quantities": [{"quantity": "the level 0/−1, in eV over the valence edge of Si", "methods_and_checks": ["Plane-wave PAW DFT, with waves that fade out about a cutoff of 510 eV and end at 561, the one k-point (¼, ¼, ¼) and 0.01 eV of Gaussian smearing. The meta-GGA r²SCAN and the screened hybrid HSE06 each relaxed all the atoms, at a fixed lattice. Each cell is a periodic stack of 200 to 350 atoms or so, and a charge's images are corrected for in a model of layered dielectrics. Each charge has the lowest form that a search found near that site with the charge kept at the defect. Where a level lies outside the stack's gap, one of its charges is only metastable, and may lie several eV over a form that gives its carrier to the bands. A layer's band edges are calculated apart, in the same functional on a k-mesh, and lined up by the potential at its inner atoms. They are the bulk material's, and lack a thin layer's confinement, though a monolayer's are those of the lone sheet. A crystal's have r²SCAN's shift from spin–orbit coupling, which nothing else has, and a glass's lie in the tails of its bands. Against 10 measured levels of dangling bonds at Si and SiC under SiO₂, HSE06 was 0.58 eV off on average (28% of the gap). That failed our check, as it did no better between like cases than predicting no change. On Si its +1/0 levels were on average 0.31 eV too low (28%), and its 0/−1 levels 0.13 eV too high (12%). On SiC those of a C adatom over a second-layer C, which may not be the measured centre, were 2.01 eV too high (62%). Against 46 measured levels of main-group defects in bulk crystals, placed in the middle of such stacks' channels, HSE06 gave a value for 43, and was 0.13 eV off on average (7% of the gap). That missed our marks, but beat predicting no change between like cases. Against 24 measured levels of transition metals placed likewise, HSE06 was 0.18 eV off on average (13% of the gap). That passed our check. Against 9 measured levels in insulators, which are less surely assigned, HSE06 gave a value for 7, and was 0.54 eV off on average (8% of the insulator's calculated gap), mostly too low. That missed our marks, but beat predicting no change between like cases. Against 36 measured valence offsets at insulators, HSE06 was 0.73 eV off on average (36% of their size), mostly too low. That missed our marks, but beat predicting no change between like cases. HSE06's isotropic hyperfine couplings were a median of 22% from 9 measured ones. That missed our marks, but beat predicting no change between like cases."], "members": [{"member": "0.8 Å into the amorphous SiO₂ from interface 2, the first interface of SiO₂ with Hf₀.₅Zr₀.₅O₂ (at Hf140, which was bonded to five O)", "note": "In HSE06 these two charges are never the lowest together. In HSE06's charge 0 the stack has rebonded well beyond the defect, and an atom over 5 Å away has moved by over 1 Å. Its energy and levels include that rearrangement. In HSE06's charge 0 the atoms that have moved or rebonded reach nearly or right across the cell, so that form may need its own periodic images. ", "HSE06": 2.52, "HISS": 2.72, "TASK": 2.96, "r²SCAN": 2.04}, {"member": "0.9 Å into the amorphous Hf₀.₅Zr₀.₅O₂ from interface 2, the first interface of SiO₂ with Hf₀.₅Zr₀.₅O₂ (at Hf182, which was bonded to six O)", "note": "A cell of twice the area moves HSE06's energy of charge 0 by -0.33 eV, so the values aren't converged to better than that.", "HSE06": 2.1, "HISS": 2.45, "TASK": 1.48, "r²SCAN": 1.68}], "agreement": {"margin": 0.05, "HISS against HSE06": {"on_each_member's_sign": {"agree": 2, "disagree": 0}, "on_each_pair's_order": {"agree": 1, "disagree": 0}, "mean_difference": 0.275, "mean_absolute_difference_as_percent_of_the_mean_size": 11.9, "mean_absolute_difference_in_changes_between_members_as_percent_of_their_mean_size": 35.7}, "TASK against HSE06": {"on_each_member's_sign": {"agree": 2, "disagree": 0}, "on_each_pair's_order": {"agree": 1, "disagree": 0}, "mean_difference": -0.09, "mean_absolute_difference_as_percent_of_the_mean_size": 22.9, "mean_absolute_difference_in_changes_between_members_as_percent_of_their_mean_size": 252.4}, "r²SCAN against HSE06": {"on_each_member's_sign": {"agree": 2, "disagree": 0}, "on_each_pair's_order": {"agree": 1, "disagree": 0}, "mean_difference": -0.45, "mean_absolute_difference_as_percent_of_the_mean_size": 19.5, "mean_absolute_difference_in_changes_between_members_as_percent_of_their_mean_size": 14.3}}}, {"quantity": "the formation energy of charge 0, in eV, with atoms exchanged with their elements", "methods_and_checks": ["Plane-wave PAW DFT, with waves that fade out about a cutoff of 510 eV and end at 561, the one k-point (¼, ¼, ¼) and 0.01 eV of Gaussian smearing. The meta-GGA r²SCAN and the screened hybrid HSE06 each relaxed all the atoms, at a fixed lattice. Each cell is a periodic stack of 200 to 350 atoms or so, and a charge's images are corrected for in a model of layered dielectrics. Each charge has the lowest form that a search found near that site with the charge kept at the defect. Where a level lies outside the stack's gap, one of its charges is only metastable, and may lie several eV over a form that gives its carrier to the bands. A layer's band edges are calculated apart, in the same functional on a k-mesh, and lined up by the potential at its inner atoms. They are the bulk material's, and lack a thin layer's confinement, though a monolayer's are those of the lone sheet. A crystal's have r²SCAN's shift from spin–orbit coupling, which nothing else has, and a glass's lie in the tails of its bands. Against 10 measured levels of dangling bonds at Si and SiC under SiO₂, HSE06 was 0.58 eV off on average (28% of the gap). That failed our check, as it did no better between like cases than predicting no change. On Si its +1/0 levels were on average 0.31 eV too low (28%), and its 0/−1 levels 0.13 eV too high (12%). On SiC those of a C adatom over a second-layer C, which may not be the measured centre, were 2.01 eV too high (62%). Against 46 measured levels of main-group defects in bulk crystals, placed in the middle of such stacks' channels, HSE06 gave a value for 43, and was 0.13 eV off on average (7% of the gap). That missed our marks, but beat predicting no change between like cases. Against 24 measured levels of transition metals placed likewise, HSE06 was 0.18 eV off on average (13% of the gap). That passed our check. Against 9 measured levels in insulators, which are less surely assigned, HSE06 gave a value for 7, and was 0.54 eV off on average (8% of the insulator's calculated gap), mostly too low. That missed our marks, but beat predicting no change between like cases. Against 36 measured valence offsets at insulators, HSE06 was 0.73 eV off on average (36% of their size), mostly too low. That missed our marks, but beat predicting no change between like cases. HSE06's isotropic hyperfine couplings were a median of 22% from 9 measured ones. That missed our marks, but beat predicting no change between like cases."], "members": [{"member": "0.8 Å into the amorphous SiO₂ from interface 2, the first interface of SiO₂ with Hf₀.₅Zr₀.₅O₂ (at Hf140, which was bonded to five O)", "note": "In HSE06's charge 0 the stack has rebonded well beyond the defect, and an atom over 5 Å away has moved by over 1 Å. Its energy and levels include that rearrangement. In HSE06's charge 0 the atoms that have moved or rebonded reach nearly or right across the cell, so that form may need its own periodic images. ", "HSE06": 2.38, "HISS": 2.61, "r²SCAN": 2.59}, {"member": "0.7 Å into the amorphous Hf₀.₅Zr₀.₅O₂ from interface 2, the first interface of SiO₂ with Hf₀.₅Zr₀.₅O₂ (at Hf239, which was bonded to six O)", "note": "A cell of twice the area moves HSE06's energy of charge 0 by +0.24 eV, so the values aren't converged to better than that.", "HSE06": 2.35, "HISS": 2.5, "r²SCAN": 2.55}, {"member": "0.9 Å into the amorphous Hf₀.₅Zr₀.₅O₂ from interface 2, the first interface of SiO₂ with Hf₀.₅Zr₀.₅O₂ (at Hf182, which was bonded to six O)", "note": "A cell of twice the area moves HSE06's energy of charge 0 by -0.33 eV, so the values aren't converged to better than that.", "HSE06": 2.16, "HISS": 2.18, "r²SCAN": 2.44}], "agreement": {"margin": 0.05, "all methods": {"on_each_member's_sign": {"agree": 3, "disagree": 0}, "on_each_pair's_order": {"agree": 2, "disagree": 0, "too_close_to_tell": 1}}, "HISS against HSE06": {"on_each_member's_sign": {"agree": 3, "disagree": 0}, "on_each_pair's_order": {"agree": 2, "disagree": 0, "too_close_to_tell": 1}, "mean_difference": 0.133, "mean_absolute_difference_as_percent_of_the_mean_size": 5.8, "mean_absolute_difference_in_changes_between_members_as_percent_of_their_mean_size": 95.5}, "r²SCAN against HSE06": {"on_each_member's_sign": {"agree": 3, "disagree": 0}, "on_each_pair's_order": {"agree": 2, "disagree": 0, "too_close_to_tell": 1}, "mean_difference": 0.23, "mean_absolute_difference_as_percent_of_the_mean_size": 10.0, "mean_absolute_difference_in_changes_between_members_as_percent_of_their_mean_size": 36.4}}}, {"quantity": "the formation energy of charge −1, in eV, with atoms exchanged with their elements and the Fermi level at the valence edge of Si", "methods_and_checks": ["Plane-wave PAW DFT, with waves that fade out about a cutoff of 510 eV and end at 561, the one k-point (¼, ¼, ¼) and 0.01 eV of Gaussian smearing. The meta-GGA r²SCAN and the screened hybrid HSE06 each relaxed all the atoms, at a fixed lattice. Each cell is a periodic stack of 200 to 350 atoms or so, and a charge's images are corrected for in a model of layered dielectrics. Each charge has the lowest form that a search found near that site with the charge kept at the defect. Where a level lies outside the stack's gap, one of its charges is only metastable, and may lie several eV over a form that gives its carrier to the bands. A layer's band edges are calculated apart, in the same functional on a k-mesh, and lined up by the potential at its inner atoms. They are the bulk material's, and lack a thin layer's confinement, though a monolayer's are those of the lone sheet. A crystal's have r²SCAN's shift from spin–orbit coupling, which nothing else has, and a glass's lie in the tails of its bands. Against 10 measured levels of dangling bonds at Si and SiC under SiO₂, HSE06 was 0.58 eV off on average (28% of the gap). That failed our check, as it did no better between like cases than predicting no change. On Si its +1/0 levels were on average 0.31 eV too low (28%), and its 0/−1 levels 0.13 eV too high (12%). On SiC those of a C adatom over a second-layer C, which may not be the measured centre, were 2.01 eV too high (62%). Against 46 measured levels of main-group defects in bulk crystals, placed in the middle of such stacks' channels, HSE06 gave a value for 43, and was 0.13 eV off on average (7% of the gap). That missed our marks, but beat predicting no change between like cases. Against 24 measured levels of transition metals placed likewise, HSE06 was 0.18 eV off on average (13% of the gap). That passed our check. Against 9 measured levels in insulators, which are less surely assigned, HSE06 gave a value for 7, and was 0.54 eV off on average (8% of the insulator's calculated gap), mostly too low. That missed our marks, but beat predicting no change between like cases. Against 36 measured valence offsets at insulators, HSE06 was 0.73 eV off on average (36% of their size), mostly too low. That missed our marks, but beat predicting no change between like cases. HSE06's isotropic hyperfine couplings were a median of 22% from 9 measured ones. That missed our marks, but beat predicting no change between like cases."], "members": [{"member": "0.8 Å into the amorphous SiO₂ from interface 2, the first interface of SiO₂ with Hf₀.₅Zr₀.₅O₂ (at Hf140, which was bonded to five O)", "note": "In HSE06's charge 0 the stack has rebonded well beyond the defect, and an atom over 5 Å away has moved by over 1 Å. Its energy and levels include that rearrangement. In HSE06's charge 0 the atoms that have moved or rebonded reach nearly or right across the cell, so that form may need its own periodic images. ", "HSE06": 4.9, "HISS": 5.32, "r²SCAN": 4.63}, {"member": "0.9 Å into the amorphous Hf₀.₅Zr₀.₅O₂ from interface 2, the first interface of SiO₂ with Hf₀.₅Zr₀.₅O₂ (at Hf182, which was bonded to six O)", "note": "A cell of twice the area moves HSE06's energy of charge 0 by -0.33 eV, so the values aren't converged to better than that.", "HSE06": 4.26, "HISS": 4.63, "r²SCAN": 4.12}], "agreement": {"margin": 0.05, "all methods": {"on_each_member's_sign": {"agree": 2, "disagree": 0}, "on_each_pair's_order": {"agree": 1, "disagree": 0}}, "HISS against HSE06": {"on_each_member's_sign": {"agree": 2, "disagree": 0}, "on_each_pair's_order": {"agree": 1, "disagree": 0}, "mean_difference": 0.395, "mean_absolute_difference_as_percent_of_the_mean_size": 8.6, "mean_absolute_difference_in_changes_between_members_as_percent_of_their_mean_size": 7.8}, "r²SCAN against HSE06": {"on_each_member's_sign": {"agree": 2, "disagree": 0}, "on_each_pair's_order": {"agree": 1, "disagree": 0}, "mean_difference": -0.205, "mean_absolute_difference_as_percent_of_the_mean_size": 4.5, "mean_absolute_difference_in_changes_between_members_as_percent_of_their_mean_size": 20.3}}}]}